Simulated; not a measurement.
{"material": "ZrO2 with Sr on 9.38% of the cation sites and compensating vacancies on 4.69% of the O sites, stress-free", "series": ["Fluorite oxides with 3 Sr on cation sites and 3 anion vacancies, in a cell of 32 formula units, stress-free: the host changes", "ZrO2 with n Sr on cation sites and n anion vacancies, in a cell of 32 formula units, stress-free: the number n changes", "ZrO2 with 3 X on cation sites and 3 anion vacancies, in a cell of 32 formula units, stress-free: the element X changes"], "method": "Plane-wave PAW DFT in our DFT code, with static nuclei, in a neutral periodic cell of 32 formula units, Zr29Sr3O61. Structures were searched with the learned potential PET-MAD, which also proposed the steps, and relaxed on r²SCAN+rVV10's forces at the k-point (¼, ¼, ¼). Values in r²SCAN, PBEsol and LDA are each relaxed again in that functional, on its own lattice, and HSE06's are single points on the r²SCAN+rVV10 structures. Energies, gaps and charges are taken on four k-points that include Γ, after a search for lower electronic states, which also tries spin in the main method, and in the others if the gap is narrow. A gap is between the last filled and the first empty level there, a defect's included. The smooth cutoff is centred at 570 eV, or 510 eV in HSE06. The cell's edges are free and its angles held, but for the monoclinic phase's own. The polar phase's long axis is a, its polar and spacer layers alternate along b, and its polar axis is c. Space groups are those of the pure oxides. Each phase was tested for a plateau by relaxing its atoms further, towards 0.001 eV/Å, and then its cell if they moved, and any fall of over 0.5 meV per formula unit was kept. The cations are in one fixed quasi-random arrangement. Coordinations are Hoppe's effective ones, with their weighted bond lengths. PET-MAD tried each compensating vacancy or guest anion on each site in turn, separately in each stress-free phase. With several such vacancies that reaches only a few of their arrangements, so a phase's lowest one may lie several to tens of meV per formula unit under the one that is given. The search for the tetragonal phase leans against forms in which Hf and Zr lose their eighth bond, and of two searches for a sevenfold phase, one that keeps it whole is preferred to one that half collapses. Two cells' levels are lined up by the mean electrostatic potential at their O atoms. There is no vibrational, surface or interface energy.", "known_errors": ["The checks against measurements give mean differences, for r²SCAN+rVV10 unless another method is named. Our marks were set beforehand. A value's is in brackets, and changes between compositions or stresses have to be within 50% of their size, with 80% going the right way.", "The polar phase's lattice constants, against measured ones of HfO2 with Ce, Y or Zr and of ZrO2: 0.6% off on 16 values (mark 1%). This met our marks.", "The HSE06 gap, against a film of Hf0.5Zr0.5O2: 6% too high on 1 value (mark 10%). This met our marks.", "The tetragonal phase's energy over the monoclinic's at 0 K, against the heats of that change in hot HfO2 and ZrO2: 28% too high on 2 values (mark 30%); the change is 98% off. This missed our marks.", "Whether the dopants with which one lab found a high remanent polarisation (Y, La, Sr, Ba, Nd, Sm and Er) favour polar over monoclinic HfO2, at 6.25%, more than those with a low one (Al, Ga, In, Mg, Co and Ni): 42 of 42 pairs go the right way. This met our marks. The order within either group wasn't tested.", "Which way HfO2's phases move with more Y, Sr, Ba, Mg or Ce, against experiment: 5 of 6 go the right way. This met our marks. The wrong one is Mg's.", "Other dopants weren't checked, nor the effects of vacancies or strain.", "VASP's r²SCAN+rVV10 differs by 6% on 23 energies (of 36 meV per formula unit on average).", "In undoped crystals, on 33 energies (of 47 meV per formula unit on average), the differences from the RPA are 6% for r²SCAN+rVV10, 33% for r²SCAN, 13% for PBEsol, 35% for LDA and 50% for HSE06.", "A doped cell's stress-free phases are searched twice, the second time harder. So a lower form may remain.", "Another quasi-random arrangement of the dopants changed 84 energies between phases by 24% on average, and 28 meV per formula unit at most."], "doubts": ["Some of these results are doubtful; see the notes after them."], "energy_over_the_polar_phase_meV_per_formula_unit": {"monoclinic (P2₁/c)": {"r²SCAN+rVV10": -9.7, "r²SCAN": -23.3, "PBEsol": -25.9, "HSE06": -37.3, "methods_agree_on_the_sign": "yes among these, but the polar phase isn't kept in LDA"}, "antipolar orthorhombic (Pbca)": {"r²SCAN+rVV10": -23.3, "r²SCAN": -21.0, "PBEsol": -20.4, "HSE06": -19.5, "methods_agree_on_the_sign": "yes among these, but the polar phase isn't kept in LDA"}, "tetragonal (P4₂/nmc)": {"r²SCAN+rVV10": -77.6, "r²SCAN": -69.5, "PBEsol": -73.2, "HSE06": -69.3, "methods_agree_on_the_sign": "yes among these, but the polar phase isn't kept in LDA"}}, "lowest_of_these": {"r²SCAN+rVV10": "tetragonal", "r²SCAN": "tetragonal", "PBEsol": "tetragonal", "HSE06": "tetragonal"}, "r²SCAN+rVV10_over_the_polar_phase_in_two_other_quasi_random_arrangements_searched_once_meV_per_formula_unit": [{"monoclinic": -22.3, "antipolar": -43.7, "tetragonal": -89.6}, {"monoclinic": -17.6, "antipolar": -33.5, "tetragonal": -102.1}], "changes": {"from": "ZrO2, stress-free", "the monoclinic (P2₁/c) phase's energy over the polar phase's, in meV per formula unit": {"r²SCAN+rVV10": 24.5, "r²SCAN": 27.1, "PBEsol": 26.8, "HSE06": 25.4, "methods_agree_on_the_sign": "yes among these, but the polar phase isn't kept in LDA"}, "the antipolar orthorhombic (Pbca) phase's energy over the polar phase's, in meV per formula unit": {"r²SCAN+rVV10": -9.5, "r²SCAN": -11.0, "PBEsol": -9.2, "HSE06": -12.1, "methods_agree_on_the_sign": "yes among these, but the polar phase isn't kept in LDA"}, "the tetragonal (P4₂/nmc) phase's energy over the polar phase's, in meV per formula unit": {"r²SCAN+rVV10": -104.4, "r²SCAN": -99.9, "PBEsol": -99.2, "HSE06": -101.0, "methods_agree_on_the_sign": "yes among these, but the polar phase isn't kept in LDA"}, "the polar phase's gap, in eV": {"r²SCAN+rVV10": -0.38, "r²SCAN": -0.36, "PBEsol": -0.33, "HSE06": -0.41, "methods_agree_on_the_sign": "yes among these, but the polar phase isn't kept in LDA"}, "the polar phase's last filled and first empty levels, in eV": {"HSE06": [0.04, -0.37]}}, "phases": {"polar orthorhombic (Pca2₁)": {"search": "PET-MAD relaxed 475 starts, of which 116 kept this phase, and r²SCAN+rVV10 refined 10.", "r²SCAN+rVV10": {"a_b_c_A": [5.285, 5.111, 5.168], "volume_per_cation_site_A3": 34.89, "by_element": {"Sr": {"coordination": 6.8, "bond_A": 2.473, "bader_charge_e": 1.6}, "Zr": {"coordination": 6.3, "bond_A": 2.133, "bader_charge_e": 2.67}, "O": {"coordination": 3.2, "bond_A": 2.142, "bader_charge_e": -1.35}}, "mean_anion_shifts_from_fluorite_A": {"tetragonal_along_a": 0.312, "polar_along_c": 0.223, "antipolar_along_c": 0.237}, "rms_shift_from_the_pure_phase_A": 0.25}, "r²SCAN": {"a_b_c_A": [5.302, 5.123, 5.181]}, "PBEsol": {"a_b_c_A": [5.269, 5.1, 5.156]}, "gap_eV": {"r²SCAN+rVV10": 4.02, "r²SCAN": 4.04, "PBEsol": 3.54, "HSE06": 5.11}, "lowest_sites_found": [{"what": "anion vacancy", "bonded_sites": ["Sr", "Zr", "Zr"], "nearest_dopant_A": 2.1, "nearest_vacancy_A": 5.4}, {"what": "anion vacancy", "bonded_sites": ["Sr", "Zr", "Zr", "Zr"], "nearest_dopant_A": 2.2, "nearest_vacancy_A": 3.2}, {"what": "anion vacancy", "bonded_sites": ["Zr", "Zr", "Zr"], "nearest_dopant_A": 3.6, "nearest_vacancy_A": 3.2}]}, "monoclinic (P2₁/c)": {"search": "PET-MAD relaxed 339 starts, of which 216 kept this phase, and r²SCAN+rVV10 refined 12.", "r²SCAN+rVV10": {"a_b_c_A": [5.357, 5.194, 5.224], "angles_deg": [90.0, 90.0, 98.4], "volume_per_cation_site_A3": 35.95, "by_element": {"Sr": {"coordination": 6.4, "bond_A": 2.43, "bader_charge_e": 1.59}, "Zr": {"coordination": 6.4, "bond_A": 2.133, "bader_charge_e": 2.67}, "O": {"coordination": 3.3, "bond_A": 2.142, "bader_charge_e": -1.35}}}, "r²SCAN": {"a_b_c_A": [5.375, 5.209, 5.233], "angles_deg": [90.0, 90.0, 98.5]}, "PBEsol": {"a_b_c_A": [5.343, 5.186, 5.216], "angles_deg": [90.0, 90.0, 98.7]}, "LDA": {"a_b_c_A": [5.297, 5.147, 5.178], "angles_deg": [90.0, 90.0, 98.7]}, "gap_eV": {"r²SCAN+rVV10": 3.96, "r²SCAN": 4.02, "PBEsol": 3.56, "LDA": 3.5, "HSE06": 5.08}, "last_filled_and_first_empty_levels'_shifts_from_the_polar_phase_eV": {"HSE06": [-0.07, -0.1]}, "lowest_sites_found": [{"what": "anion vacancy", "bonded_sites": ["Sr", "Zr", "Zr"], "nearest_dopant_A": 2.1, "nearest_vacancy_A": 2.9}, {"what": "anion vacancy", "bonded_sites": ["Sr", "Zr", "Zr"], "nearest_dopant_A": 2.0, "nearest_vacancy_A": 2.9}, {"what": "anion vacancy", "bonded_sites": ["Zr", "Zr", "Zr"], "nearest_dopant_A": 3.6, "nearest_vacancy_A": 5.6}]}, "antipolar orthorhombic (Pbca)": {"search": "PET-MAD relaxed 371 starts, of which 212 kept this phase, and r²SCAN+rVV10 refined 4.", "r²SCAN+rVV10": {"a_b_c_A": [5.295, 5.067, 5.174], "volume_per_cation_site_A3": 34.71, "by_element": {"Sr": {"coordination": 6.6, "bond_A": 2.475, "bader_charge_e": 1.6}, "Zr": {"coordination": 6.4, "bond_A": 2.135, "bader_charge_e": 2.67}, "O": {"coordination": 3.2, "bond_A": 2.14, "bader_charge_e": -1.35}}}, "r²SCAN": {"a_b_c_A": [5.305, 5.083, 5.188]}, "PBEsol": {"a_b_c_A": [5.281, 5.058, 5.161]}, "LDA": {"a_b_c_A": [5.241, 5.021, 5.119]}, "gap_eV": {"r²SCAN+rVV10": 4.19, "r²SCAN": 4.22, "PBEsol": 3.71, "LDA": 3.69, "HSE06": 5.28}, "last_filled_and_first_empty_levels'_shifts_from_the_polar_phase_eV": {"HSE06": [-0.15, 0.02]}, "lowest_sites_found": [{"what": "anion vacancy", "bonded_sites": ["Sr", "Zr", "Zr"], "nearest_dopant_A": 2.0, "nearest_vacancy_A": 5.3}, {"what": "anion vacancy", "bonded_sites": ["Zr", "Zr", "Zr"], "nearest_dopant_A": 3.6, "nearest_vacancy_A": 4.8}, {"what": "anion vacancy", "bonded_sites": ["Sr", "Zr", "Zr"], "nearest_dopant_A": 2.0, "nearest_vacancy_A": 4.8}]}, "tetragonal (P4₂/nmc)": {"search": "PET-MAD relaxed 283 starts, of which 235 kept this phase, and r²SCAN+rVV10 refined 18.", "r²SCAN+rVV10": {"a_b_c_A": [5.156, 5.166, 5.141], "volume_per_cation_site_A3": 34.23, "by_element": {"Sr": {"coordination": 7.0, "bond_A": 2.478, "bader_charge_e": 1.6}, "Zr": {"coordination": 6.7, "bond_A": 2.151, "bader_charge_e": 2.69}, "O": {"coordination": 3.4, "bond_A": 2.162, "bader_charge_e": -1.35}}, "rms_shift_from_the_pure_phase_A": 0.4, "share_of_Hf_and_Zr_with_eight_bonds_of_those_that_vacancies_allow": 0.39}, "r²SCAN": {"a_b_c_A": [5.169, 5.179, 5.153]}, "PBEsol": {"a_b_c_A": [5.143, 5.152, 5.127]}, "LDA": {"a_b_c_A": [5.102, 5.11, 5.087]}, "gap_eV": {"r²SCAN+rVV10": 4.05, "r²SCAN": 4.07, "PBEsol": 3.55, "LDA": 3.56, "HSE06": 5.18}, "last_filled_and_first_empty_levels'_shifts_from_the_polar_phase_eV": {"HSE06": [-0.01, 0.05]}, "note": "It's nearer to the cubic phase than to the tetragonal one, and that shift is from the cubic one.", "lowest_sites_found": [{"what": "anion vacancy", "bonded_sites": ["Sr", "Zr", "Zr", "Zr"], "nearest_dopant_A": 2.2, "nearest_vacancy_A": 3.6}, {"what": "anion vacancy", "bonded_sites": ["Sr", "Zr", "Zr", "Zr"], "nearest_dopant_A": 2.2, "nearest_vacancy_A": 3.6}, {"what": "anion vacancy", "bonded_sites": ["Zr", "Zr", "Zr", "Zr"], "nearest_dopant_A": 4.3, "nearest_vacancy_A": 5.8}]}, "non-polar orthorhombic (Pbcn)": {"search": "PET-MAD relaxed 507 starts, of which 0 kept this phase, and r²SCAN+rVV10 refined 2.", "not_found": "In r²SCAN+rVV10 it relaxed to a structure nearer to the polar phase. It ended 0.33 Å rms from the pure polar phase, with 4 atoms over 0.7 Å from its sites, and 42% of the way to the tetragonal phase. That end lies at +3.9 meV per formula unit from the polar phase."}}, "r²SCAN+rVV10_structure_of_the_polar_phase": {"cell_A": [[10.569, 0.0, 0.0], [0.0, 10.222, 0.0], [0.0, 0.0, 10.336]], "fractional_positions": {"Sr": "0.0105 0.9951 0.0076; 0.2460 0.5116 0.2618; 0.4916 0.5076 0.5068", "Zr": "0.0134 0.0120 0.4877; 0.9830 0.2486 0.2461; 0.9808 0.2358 0.7525; 0.0090 0.5064 0.0083; 0.0146 0.5045 0.5065; 0.9826 0.7420 0.2515; 0.9857 0.7379 0.7495; 0.2375 0.0133 0.2484; 0.2363 0.0008 0.7378; 0.2579 0.2246 0.9828; 0.2615 0.2397 0.4964; 0.2266 0.4887 0.7688; 0.2609 0.7376 0.9919; 0.2322 0.7602 0.5116; 0.5153 0.0130 0.0020; 0.5274 0.0250 0.5057; 0.5055 0.2374 0.2549; 0.4876 0.2423 0.7534; 0.5165 0.5035 0.9872; 0.4918 0.7405 0.2306; 0.5109 0.7701 0.7740; 0.7449 0.0059 0.2475; 0.7435 0.0063 0.7464; 0.7666 0.2438 0.0018; 0.7701 0.2503 0.4953; 0.7290 0.5123 0.2507; 0.7345 0.5082 0.7467; 0.7681 0.7344 0.9925; 0.7581 0.7404 0.4955", "O": "0.1466 0.1569 0.1290; 0.1181 0.1548 0.3729; 0.1328 0.1337 0.6199; 0.1297 0.1446 0.8587; 0.0603 0.4107 0.1772; 0.1727 0.4068 0.4584; 0.0637 0.4025 0.6930; 0.1848 0.4066 0.9470; 0.1223 0.6684 0.1194; 0.1001 0.6541 0.3924; 0.1539 0.6244 0.6352; 0.1103 0.6304 0.8775; 0.0725 0.9151 0.2202; 0.1953 0.9309 0.4335; 0.0846 0.8810 0.6448; 0.1837 0.8847 0.8896; 0.3899 0.1397 0.1215; 0.3853 0.0843 0.3734; 0.3850 0.1159 0.6238; 0.3678 0.0931 0.8715; 0.3894 0.3381 0.3713; 0.3294 0.3567 0.6607; 0.4183 0.3423 0.9197; 0.3913 0.6166 0.1052; 0.3692 0.6934 0.3922; 0.3710 0.6132 0.8424; 0.3231 0.8591 0.1625; 0.3456 0.8351 0.6594; 0.4295 0.8441 0.9345; 0.6406 0.1337 0.1243; 0.6274 0.1425 0.3761; 0.6374 0.1501 0.6226; 0.6117 0.1423 0.8783; 0.5489 0.4041 0.1619; 0.6693 0.3925 0.4068; 0.5738 0.4050 0.6998; 0.6829 0.4070 0.9293; 0.6329 0.6381 0.1181; 0.6171 0.6523 0.3611; 0.6335 0.6533 0.6328; 0.6211 0.6388 0.8767; 0.5739 0.9072 0.1702; 0.6565 0.8999 0.4190; 0.5747 0.9217 0.6701; 0.6623 0.8920 0.9035; 0.8770 0.1208 0.1360; 0.8667 0.1092 0.3778; 0.8894 0.1046 0.6231; 0.8542 0.1158 0.8691; 0.8120 0.3511 0.1731; 0.9288 0.3468 0.4225; 0.8214 0.3464 0.6679; 0.9360 0.3360 0.9306; 0.8785 0.6107 0.1252; 0.8590 0.6056 0.3757; 0.8866 0.6111 0.6258; 0.8648 0.5942 0.8762; 0.8263 0.8516 0.1552; 0.9138 0.8515 0.4170; 0.8212 0.8485 0.6609; 0.9084 0.8332 0.8954"}}, "notes_on_the_results": {"doubts": ["In LDA, the polar phase relaxed to a structure nearer to the tetragonal phase. It ended 0.30 Å rms from the pure tetragonal phase, with 3 atoms over 0.7 Å from its sites, and 18% of the way to the antipolar phase.", "The cell that is listed as tetragonal is so only on average. It has distorted with the cell's own period, and only 39% of the Hf and Zr that could have eight bonds keep them. An undistorted tetragonal phase would lie higher."]}, "run_times": ["one phase's search with PET-MAD, and its r²SCAN+rVV10 relaxations in our DFT code, 10 runs (93 atoms): 1,316 to 3,305 s each on 4 vCPUs (AMD EPYC).", "one phase's search with PET-MAD, and its r²SCAN+rVV10 relaxations in our DFT code, 10 runs (93 atoms): 1,575 to 4,801 s each on 8 vCPUs (AMD EPYC).", "tighter r²SCAN+rVV10 relaxations of the phases in our DFT code, 12 runs (93 atoms): 38 to 266 s each on 8 vCPUs (AMD EPYC, Intel Xeon).", "r²SCAN+rVV10 single points in our DFT code, with a search for lower electronic states and Bader charges (93 atoms): 336 s on 16 vCPUs (AMD EPYC).", "the phases, bands and saddle relaxed again in r²SCAN, in our DFT code, with steps from PET-MAD (93 atoms): 159 s on 8 vCPUs (AMD EPYC).", "tighter r²SCAN relaxations of the phases in our DFT code (93 atoms): 239 s on 8 vCPUs (AMD EPYC).", "r²SCAN single points in our DFT code, with a search for lower electronic states (93 atoms): 186 s on 16 vCPUs (AMD EPYC).", "the phases, bands and saddle relaxed again in PBEsol, in our DFT code, with steps from PET-MAD (93 atoms): 112 s on 8 vCPUs (AMD EPYC).", "tighter PBEsol relaxations of the phases in our DFT code (93 atoms): 247 s on 8 vCPUs (Intel Xeon).", "PBEsol single points in our DFT code, with a search for lower electronic states (93 atoms): 30 s on 16 vCPUs (AMD EPYC).", "the phases, bands and saddle relaxed again in LDA, in our DFT code, with steps from PET-MAD (93 atoms): 248 s on 8 vCPUs (AMD EPYC).", "tighter LDA relaxations of the phases in our DFT code (93 atoms): 155 s on 8 vCPUs (Intel Xeon).", "LDA single points in our DFT code, with a search for lower electronic states (93 atoms): 21 s on 16 vCPUs (AMD EPYC).", "HSE06 single points in our DFT code, with a search for lower electronic states (93 atoms): 40 s on one H200.", "r²SCAN+rVV10 single points in our DFT code, with a search for lower electronic states, 2 runs (93 atoms): 66 to 70 s each on 16 vCPUs (AMD EPYC)."]}